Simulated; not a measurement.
{"property": "capture of carriers at a defect's level", "host": "bixbyite Y₂O₃", "formula": "Y2O3", "space_group": "Ia-3", "defect": "N on a site of O", "symbol": "N_O", "level": "(+4/+3)", "method": "Every value is calculated by DFT, and not measured, in our plane-wave PAW DFT code. Each is under its method's name: the screened hybrid HSE06; DD-r²SCAN, which is r²SCAN with a share of 1/ε∞ = 0.267 of unscreened exact exchange; the middle-range hybrid HISS; or plain r²SCAN, whose gap is too narrow. The cell has 160 sites, on r²SCAN's lattice, with one mean-value k-point and smooth cutoffs centred on 510 eV (HSE06 and HISS) and 540 eV (DD-r²SCAN and r²SCAN). Each charge's start came from a search of many sites, shapes and spins in r²SCAN and HSE06, on an earlier build. HSE06 relaxed those starts. To find two states that a downhill path joins, one charge's structure is then given the other charge and relaxed. Each method relaxed both states at those spins, and followed each along the line through the minima, with closed shells kept unpolarised. Lower electronic states were searched for at both minima's structures, and not at the other points. The points take a looser SCF tolerance than the default, which moved a test's energy by under 0.2 meV. Where the carrier leaves its orbital on the defect, the difference of the two curves is extended as a straight line. Levels have Kumagai and Oba's correction (Phys. Rev. B 89, 195205), and count from that method's own band edges. The ions beyond the cell are added, as a second vibration that a point charge displaces, to the relaxation energies, Huang–Rhys factors, light, barriers and cross-sections. Cross-sections follow Alkauskas, Yan and Van de Walle (Phys. Rev. B 90, 075202), on each method's anharmonic curves. All take HSE06's electron–phonon coupling with the bands within 26 meV of the edge, uncorrected for the cell's charge, and a point charge's Sommerfeld factor at HSE06's harmonic mean mass. That analysis is by our own code. There is no spin–orbit coupling, dispersion term, vibrational entropy or narrowing of the gap by vibrations.", "lab_check": {"result": "This kind missed most of the marks that were set before it was compared with measurements. Only its levels passed. The figures are HSE06's, mostly for Si, Ge and GaN, and no gate oxide or silicon nitride was checked.", "levels": "Passed in HSE06 and DD-r²SCAN, and missed in the other two. 55 of 57 were found, and missed by 0.13 eV on average (10% of the gap), and by up to 0.67. DD-r²SCAN's missed by 0.13, HISS's by 0.18 and r²SCAN's by 0.28. Differences within a host missed by 0.14 eV, which is 90% of their mean size, though those over 0.2 eV had the right sign in 93% of pairs. The only three in oxides (Ga₂O₃ and ZnO) were all about 0.4 eV too shallow (34 to 71% of their depth). HSE06's gaps of GaN and AlN are 8% too narrow, and the other hybrids' 5 to 16% too wide. Oxides' gaps may be further off.", "relaxation_energies": "Missed. 20 were too large by 0.17 eV on average (53% of the measured mean), as an offset and not a factor, and the other hybrids' were larger still. In GaN about 0.07 eV of that comes from how the measured ones are defined. Changes within a host were good to 28%, and those over 0.1 eV had the right sign in 96% of pairs. Ten phonon energies were 37% too low, largely as they leave out the ions beyond the cell.", "light": "Missed. All 16 energies were too low, by 0.45 eV on average (17%; DD-r²SCAN's missed by 12% and HISS's by 11%) and by up to 1.3 in ZnO, though changes over 0.2 eV within a host all had the right sign. Ten widths in GaN were within 11% on average, but their order was unreliable.", "cross_sections": "Missed badly. 30 of 44 got a value. The 16 that release under three times their relaxation energy were off by a median factor of 10, and by up to 10⁵. The other 14 were off by a median factor of about 6,000, and by up to 10¹⁰ or more, nearly all too low, as were all 7 at attractive centres.", "barriers": "Missed. The cross-sections' own had a value for only 11, which missed by 0.02 eV on average, or as much as their size. Of the 16 classical barriers on the curves, 8 were under 0.1 eV, and the rest were 0.12 to 2.3 eV. So a high barrier or a small cross-section here doesn't show that the real capture is slow."}, "known_error": "A random sample, of 69 levels of 25 defects, was repeated in HSE06 in a cell about twice as large, at one k-point. In gaps over 2 eV the levels moved by 0.3% of the gap on average, the relaxation energies by 1.5% of their mean and the barriers by 5% of theirs. In narrower gaps those were 1.3%, 7% and 27%, the last mostly in a few cases. Cross-sections typically moved under twofold, but at worst by over 10⁵ (in Ge). By the later, fuller set of those repeats, about one in nine distances between the minima, and one in seven Huang–Rhys factors, moved by 10% or more. Searching 26 crossings in all coordinates changed their barriers by about 20% of their mean, and lowered 5 by over 0.1 eV. In a small cell, VASP's HSE06 repeated 172 sums of the two relaxation energies to 0.3% of their mean in the wider gaps, and to 0.5% in the narrower. In one more it ended in another electronic state, and was 55% higher. A barrier that rests on an extended curve is rough. Searching 61 defects again, with three times the random moves, found a lower state at 7 of their 183 stable charges (4%).", "definitions": "Q is the mass-weighted distance along the straight line from the higher charge's minimum (x = 0) to the lower's (x = 1). A charge's relaxation energy is its energy at the other's structure above its own minimum. Its phonon energy is from the cell's curvature along Q about that minimum, and its Huang–Rhys factor counts the phonons in its relaxation. A barrier on the curves is the least classical energy at which the two states meet, with the carrier at its band's edge. Tunnelling or a crossing off the line can make a real activation energy far lower, and a repulsive centre's field adds to it. Marcus's is (released − λ)²/4λ, for the mean relaxation energy λ, where the two are within twofold. A capture is inverted if it releases more than the final charge's relaxation energy. Light's energies are vertical ones, between the level and that band's edge. They're given where they lie in the gap and both charges keep the carrier on the defect, and don't show that it glows. A width is at half height, for a Gaussian. It takes one vibration along the line for all those in the cell, and so is narrower than they would give wherever soft and stiff ones both take part. A cross-section is for direct capture by many phonons alone, into one final structure, and is the coefficient over √(3kT/m), with the density-of-states mass. It leaves out capture through excited or hydrogen-like states, other vibrations, Auger capture and light, so a real one can be far larger. The carrier is taken to be in its band, though many oxides trap holes by themselves. A host's atom between the sites, with an empty site beside it, has sometimes just swung aside by about 1 Å, with its bonds whole. A small v is a vacancy.", "notes_with_values_in_HSE06_unless_they_name_another_method": ["In this host HSE06 traps a hole with no defect, about 0.13 eV from its band's edge. So a defect binds one only by as much as its level is deeper than that.", "Some of these results are doubtful; see the notes after them."], "band_gap_eV": {"HSE06": 5.66, "DD-r²SCAN": 6.82, "HISS": 6.42, "r²SCAN": 4.67}, "level_above_valence_band_eV": {"HSE06": 2.88, "DD-r²SCAN": 3.49, "HISS": 3.44, "r²SCAN": 2.08}, "distance_between_the_minima_u½Å": {"HSE06": 2.78, "DD-r²SCAN": 2.79, "HISS": 2.83, "r²SCAN": 2.75}, "longest_move_of_an_atom_Å": {"HSE06": 0.16, "DD-r²SCAN": 0.16, "HISS": 0.16, "r²SCAN": 0.16}, "part_of_each_relaxation_energy_from_ions_beyond_the_cell_eV": 0.29, "states": [{"charge": 4, "net_spin_μB": 1, "structure_in_HSE06": "One N lies between the sites, with 2 O at 1.34 to 1.35 Å and 4 Y at 2.62 to 3.04 Å. A 4-fold site of O is empty, 2.18 Å from the N.", "relaxation_energy_eV": {"HSE06": 1.06, "DD-r²SCAN": 1.09, "HISS": 1.12, "r²SCAN": 0.99}, "phonon_energy_meV": {"HSE06": 29, "DD-r²SCAN": 29, "HISS": 29, "r²SCAN": 28}, "Huang_Rhys_factor": {"HSE06": 31.0, "DD-r²SCAN": 31.0, "HISS": 32.0, "r²SCAN": 29.0}}, {"charge": 3, "net_spin_μB": 2, "structure_in_HSE06": "One N lies between the sites, with 2 O at 1.34 to 1.35 Å and 4 Y at 2.56 to 3.07 Å. A 4-fold site of O is empty, 2.27 Å from the N.", "relaxation_energy_eV": {"HSE06": 1.08, "DD-r²SCAN": 1.12, "HISS": 1.14, "r²SCAN": 1.02}, "phonon_energy_meV": {"HSE06": 30, "DD-r²SCAN": 31, "HISS": 31, "r²SCAN": 29}, "Huang_Rhys_factor": {"HSE06": 30.0, "DD-r²SCAN": 31.0, "HISS": 32.0, "r²SCAN": 29.0}}], "electron_capture": {"reaction": "N_O(+4) + e⁻ → N_O(+3)", "centre": "attractive", "energy_released_eV": {"HSE06": 2.77, "DD-r²SCAN": 3.32, "HISS": 2.99, "r²SCAN": 2.59}, "barrier_rests_on_an_extended_curve_in": "HSE06, DD-r²SCAN, HISS and r²SCAN", "Marcus's_barrier_eV": {"HSE06": 0.68, "DD-r²SCAN": 1.11, "HISS": 0.76, "r²SCAN": 0.62}, "emitted_light_eV": {"HSE06": 1.7, "DD-r²SCAN": 2.2, "HISS": 1.84, "r²SCAN": 1.57}, "its_width_at_0_K_eV": {"HSE06": 0.49, "DD-r²SCAN": 0.5, "HISS": 0.5, "r²SCAN": 0.48}, "absorbed_light_that_frees_the_carrier_eV": {"HSE06": 3.83, "DD-r²SCAN": 4.42, "HISS": 4.11, "r²SCAN": 3.58}, "doubts_on_the_cross_section": "An attractive centre often captures much faster through its hydrogen-like states.", "direct_multiphonon_cross_section_at_300_K_cm²": {"HSE06": 1.6e-19, "DD-r²SCAN": 2.5e-23, "HISS": 2.9e-20, "r²SCAN": 8.1e-19}, "its_range_among_the_hybrids_in_decades": 3.8, "in_HSE06": {"coupling_eV_per_u½Å": 0.072, "coupling_taken_at": "N_O(+3)", "Sommerfeld_factor_at_300_K": 37.0, "coefficient_at_300_K_cm³_per_s": 2.6e-12, "cross_section_cm²": {"150 K": 1.2e-20, "450 K": 2.3e-18}, "its_activation_energy_near_300_K_eV": 0.15}}, "hole_capture": {"reaction": "N_O(+3) + h⁺ → N_O(+4)", "centre": "repulsive", "energy_released_eV": {"HSE06": 2.88, "DD-r²SCAN": 3.49, "HISS": 3.44, "r²SCAN": 2.08}, "Marcus's_barrier_eV": {"HSE06": 0.78, "DD-r²SCAN": 1.29, "HISS": 1.17, "r²SCAN": 0.29}, "emitted_light_eV": {"HSE06": 1.83, "DD-r²SCAN": 2.4, "HISS": 2.31, "r²SCAN": 1.09}, "its_width_at_0_K_eV": {"HSE06": 0.49, "DD-r²SCAN": 0.5, "HISS": 0.5, "r²SCAN": 0.47}, "absorbed_light_that_frees_the_carrier_eV": {"HSE06": 3.96, "DD-r²SCAN": 4.61, "HISS": 4.58, "r²SCAN": 3.1}, "doubts_on_the_cross_section": "The coupling along the line is very weak, as it is where symmetry forbids it, so other vibrations, or a band just past the edge, may carry the capture. A point charge overstates the repulsion of so heavy or weakly screened a carrier.", "direct_multiphonon_cross_section_at_300_K_cm²": {"HSE06": "under 1e-24", "DD-r²SCAN": "under 1e-24", "HISS": "under 1e-24", "r²SCAN": "under 1e-24"}, "in_HSE06": {"coupling_eV_per_u½Å": 0.0034, "coupling_taken_at": "N_O(+4)", "Sommerfeld_factor_at_300_K": 8.8e-10}}, "agreement_between_methods": {"the_level_lies": {"in the gap's upper half": "HSE06, DD-r²SCAN and HISS", "in the gap's lower half": "r²SCAN"}, "the_lower_barrier_on_the_curves_is": {"the electron's": "HSE06, DD-r²SCAN and HISS", "the hole's": "r²SCAN"}, "the_electron's_capture_is": {"inverted": "HSE06, DD-r²SCAN, HISS and r²SCAN"}, "the_hole's_capture_is": {"inverted": "HSE06, DD-r²SCAN, HISS and r²SCAN"}, "range_of_λ_among_the_hybrids_as_percent_of_its_mean": 6}, "atoms_in_HSE06": {"orbital_that_takes_the_carrier": "By Löwdin's projections at x = 0.5 and one k-point, which can make like atoms differ, it has 30% on Y4 (mostly d), 22% on Y1 (mostly d), 11% on Y3 (mostly d) and 11% on Y2 (mostly d), and 1% on the half of the atoms that is furthest from the defect.", "columns": "atom | place at x = 0, in Å from the defect's middle | move to x = 1, in Å | moments at x = 0 and 1, in μB | Bader charges likewise", "nearest_atoms": ["N1 | 0.57 -0.45 -0.81 | 0.06 -0.01 -0.08 | 0.56 0.58 | 0.09 0.08", "O1 | 0.14 -1.56 -1.43 | 0.03 -0.02 -0.04 | 0.17 0.18 | -0.88 -0.88", "O2 | 1.66 0.03 -1.45 | 0.09 -0.06 -0.07 | 0.16 0.17 | -0.89 -0.89", "Y1 | -1.95 -1.26 -0.20 | 0.04 0.10 0.06 | 0.01 0.22 | 2.18 2.10", "Y2 | 1.05 2.05 -0.18 | -0.10 -0.07 0.02 | 0.01 0.14 | 2.20 2.17", "Y3 | 1.04 -0.91 2.16 | -0.07 0.04 -0.02 | 0.01 0.14 | 2.21 2.17", "Y4 | -1.50 2.00 2.65 | 0.03 -0.10 -0.09 | 0.00 0.27 | 2.20 1.76", "O3 | -0.20 0.38 3.49 | 0.05 -0.03 0.15 | 0.00 0.03 | -1.50 -1.51", "O4 | -0.49 -2.26 1.24 | 0.01 -0.07 -0.02 | 0.00 0.01 | -1.50 -1.50", "O5 | -0.16 3.16 1.20 | 0.01 0.10 -0.03 | 0.00 0.01 | -1.48 -1.49", "Y5 | 0.94 -0.83 -3.53 | 0.00 -0.01 -0.03 | 0.01 0.01 | 2.21 2.21", "O6 | 2.25 0.76 1.23 | 0.00 0.00 -0.01 | 0.00 0.01 | -1.49 -1.50", "O7 | -2.81 0.46 -1.16 | -0.06 -0.01 -0.09 | 0.00 0.02 | -1.49 -1.50", "O8 | -2.92 -2.42 -1.70 | 0.02 0.02 0.01 | 0.00 0.01 | -1.46 -1.48", "Y6 | 3.31 1.91 -2.99 | -0.01 -0.01 0.02 | 0.00 0.00 | 2.22 2.23", "O9 | -0.57 3.24 4.09 | 0.00 -0.02 -0.04 | 0.00 0.01 | -1.46 -1.47", "Y7 | 0.95 1.82 5.08 | -0.02 0.00 0.00 | 0.00 0.01 | 2.25 2.25", "Y8 | -4.40 -0.81 -2.54 | 0.02 0.00 0.00 | 0.00 0.00 | 2.24 2.24"]}, "curves_in_HSE06": {"columns": "x | Q in u½Å | the cell's energy in eV above its own minimum, of N_O(+4) | of N_O(+3). Brackets mark a point that the curve leaves out, as one charge's electrons are changing their state there or before it, and a dash one that wasn't obtained.", "points": ["-1.87 | -5.20 | 2.601 | –", "-1.37 | -3.81 | 1.399 | –", "-0.89 | -2.49 | 0.599 | (2.513)", "-0.43 | -1.20 | 0.139 | 1.544", "0.00 | 0.00 | 0.000 | 0.784", "0.25 | 0.70 | 0.047 | 0.449", "0.50 | 1.39 | 0.190 | 0.202", "0.75 | 2.09 | 0.428 | 0.051", "1.00 | 2.78 | 0.762 | 0.000", "1.41 | 3.94 | 1.531 | 0.145", "1.84 | 5.12 | 2.599 | 0.606", "2.27 | 6.32 | 3.961 | 1.405", "2.72 | 7.56 | 5.674 | 2.604"]}, "host_crystal": {"primitive_cell_Å": ["5.3045 5.3045 5.3045", "5.3045 -5.3045 -5.3045", "-5.3045 5.3045 -5.3045"], "supercell_matrix": [[-1, 1, 0], [0, -1, 1], [1, 2, 1]], "nearest_image_Å": 15, "means_over_directions_in_r²SCAN": {"optical_permittivity": 3.75, "static_permittivity": 12.8, "mean_longitudinal_optical_phonon_meV": 74}, "masses_of_one_band_and_valley_in_HSE06": {"electron": {"density_of_states": 0.52, "harmonic_mean": 0.52}, "hole": {"density_of_states": 2.9, "harmonic_mean": 2.5}}}, "notes_on_the_results": {"notes_with_values_in_HSE06_unless_they_name_another_method": ["In N_O(+4), N has left its site.", "This N_O(+3) lies 1.53 eV above the lowest that was found at that charge, and so is metastable. The level between the two charges' lowest states is at 1.36 eV from the valence band's edge.", "In N_O(+3), N has left its site.", "N_O(+3) is never the lowest charge (a negative U), by at least 0.08 eV: +4 and +2 are equal at 1.28 eV from the valence band's edge.", "At its own structure N_O(+3) has a lower electronic state than the one whose values are given: by 0.04 eV in r²SCAN (net spin 1.5 μB).", "At the other charge's structure N_O(+3) has a lower electronic state than the one whose values are given: by 0.77 eV in HSE06 (net spin 0 μB), 0.80 eV in HISS (net spin 0 μB) and 0.81 eV in r²SCAN (net spin 0 μB)."]}, "run_times": ["HSE06 relaxation and search for lower electronic states in our DFT code, 4 runs (160 atoms): 28 to 64 s each on one H100.", "HSE06 in our DFT code: both charges' relaxations, the points of both curves, and the searches for lower electronic states (160 atoms): 322 s on one H100.", "HSE06 relaxation of the perfect supercell, and band edges in the primitive cell, in our DFT code (160 atoms): 20 s on one H200.", "HSE06 electron–phonon couplings with the band edges in our DFT code (160 atoms): 365 s on one H100.", "DD-r²SCAN in our DFT code: both charges' relaxations, the points of both curves, and the searches for lower electronic states (160 atoms): 642 s on one H100.", "DD-r²SCAN relaxation of the perfect supercell, and band edges in the primitive cell, in our DFT code (160 atoms): 20 s on one H200.", "HISS in our DFT code: both charges' relaxations, the points of both curves, and the searches for lower electronic states (160 atoms): 361 s on one H100.", "HISS relaxation of the perfect supercell, and band edges in the primitive cell, in our DFT code (160 atoms): 37 s on one H200.", "r²SCAN in our DFT code: both charges' relaxations, the points of both curves, and the searches for lower electronic states (160 atoms): 2,036 s on 32 vCPUs (AMD EPYC 9755).", "r²SCAN relaxation of the perfect supercell, and band edges in the primitive cell, in our DFT code (160 atoms): 18 s on 32 vCPUs (AMD EPYC)."]}